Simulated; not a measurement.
{"formula": "MgZnSe2", "space_group": "I-42d", "property": "refractive index and optical absorption", "method": {"name": "r²SCAN+rVV10 by independent particles, moved to HSE06's gap, without excitons, local fields, phonons or spin–orbit coupling", "program": "dft", "known_error": "In our tests on 54 crystals with direct gaps over 1.2 eV, it missed the refractive index measured below the gap by 3% on average, while Abbe numbers were about a quarter too high, and absorption near the edge was often only half the measured."}, "notes": ["The onsets share the error of HSE06's gap. In our tests on 150 semiconductors to which it gave 1 to 4 eV, HSE06 missed the measured gap by 0.3 eV on average, and was up to about 1 eV too narrow in ionic ones.", "The remaining notes are on the crystal's structure and ground state.", "The gap in r²SCAN+rVV10 is typically 20 to 30% too narrow, by our tests."], "caution": "Some of these results are doubtful; see the notes after them.", "structure": {"cell": {"a": 5.8, "c": 11.514}, "sites": [["Mg", "4a", 0, 0, 0], ["Zn", "4b", 0, 0, 0.5], ["Se", "8d", 0.2657, 0.25, 0.125]], "relaxed_in": "r²SCAN+rVV10", "starting_structure": "a calculated one from the Alexandria database"}, "values": {"refractive_index_at_long_wavelengths": 2.27, "electronic_permittivity": 5.14, "refractive_index_at_589_nm": 2.38, "refractive_index_at_589_nm_by_polarisation": {"across c": 2.38, "along c": 2.39}, "birefringence_at_long_wavelengths": 0.007, "birefringence_at_589_nm": 0.009, "abbe_number": 15, "onset_of_direct_absorption_at_1_per_μm_eV": 3.09, "onset_above_band_gap_eV": 0.03, "onset_of_direct_absorption_at_10_per_μm_eV": 4.18, "direct_absorption_at_589_nm_per_μm": 0, "efficiency_of_an_ideal_solar_cell_0.5_μm_thick_by_direct_absorption_percent": 3.5}, "ground_state": {"method": "r²SCAN+rVV10", "program": "dft", "energy_above_hull_meV_per_atom": 25, "magnetic_order": "none"}, "notes_on_the_results": {"notes": ["Every transition is moved up by 0.48 eV, which makes the least direct gap 3.06 eV, as in HSE06. That is also its band gap.", "The transition across r²SCAN+rVV10's least direct gap, at Γ, is allowed: its Kane energy 2|p|²/m is 12.45 eV, as a mean over polarisations (12 across c and 13 along c). That is summed over the 3 transitions within about 0.03 eV of the lowest.", "The polarisations' onsets lie close together: their spread, from where one reaches 1 per μm to where all do, is 0.01 eV.", "Up to 10 eV, the mean ε₂, smoothed, has peaks of 11 at 6.2 eV and 8.9 at 8.2 eV.", "Sunlight (AM1.5G) offers 1.5 mA/cm² above the band gap of 3.06 eV, of which a film 500 nm thick on a mirror, with no reflection at its front, absorbs 1.4. With only the radiative loss of a perfect absorber with that gap, a film's efficiency would be 3.5%.", "Spin–orbit coupling, which is left out, narrows the least direct gap by 0.13 eV, and may move the onsets by as much."]}, "run_times": {"this_property": ["HSE06 single point (8 atoms, 75 k-points): 13 s on 16 vCPUs (AMD EPYC).", "r²SCAN+rVV10 single point with independent-particle optics, 2 runs (8 atoms, 5×5×5 k-mesh): 20 s (1 k-point for the optics, 17 empty bands) and 1.7 min (37 empty bands) on 4 vCPUs (AMD EPYC).", "Together these used 12 vCPU-minutes."]}}